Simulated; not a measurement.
{"material": "Pnma CoB(001) on I4/mcm FeSn₂(110)", "family": "joints between two conductors", "design": {"substrate": "FeSn2", "film": "CoB", "fit": 1}, "method": "One abrupt interface between two stoichiometric slabs in vacuum, at 0 K, with the film strained to the substrate. Indices are on the axes of each space group's standard setting. Each crystal was relaxed beforehand in r²SCAN+rVV10 in VASP. The learned potential PET-MAD ranked its faces and endings, and with D3 chose the arrangement, and but for magnetic metals and some other magnets set the film's thinning and inner displacements and each slab's far face, which DFT holds as they are. r²SCAN+rVV10 in our DFT code (PAW, 480 eV, dipole correction) relaxed up to 6 Å on each side of the interface, and the same atoms of each slab alone, for up to three pairs of endings. The values are those of the pair with the highest work of separation less the cost of its two cuts, which is the potential's less what the bare slabs gain in DFT.", "check_against_measurements": {"summary": "The works were compared with published values for 30 pairs. The 6 pairs of solid elements, whose values rest on estimated surface energies, were 0.27 J/m² off (root mean square), but the 24 of a metal on a carbide, nitride or boride, mostly measured as liquid drops and then raised by 28% (the median by which the solid metals' calculated surface energies exceed their liquids' measured surface tensions), were 1.3 J/m² too high on average, and their differences hardly beat predicting none (1.15 against 1.26 J/m²). The work functions of 41 faces, nearly all of elements, were 0.31 eV off, and 0.11 eV too low on average. Works between other compounds, and the distance, are unchecked. About a fifth of the library was added after this comparison: most of its magnets, ordered alloys and semimetals, every crystal of over 24 atoms, and those with Pr, Nd or a noble gas.", "properties": {"work of separation": {"bar": "missed, with an error in a change of 1.18 J/m², against a bar of 0.45 and 1.44 for predicting no change", "least_change_taken_as_resolved": "1.45 J/m²"}, "contact potential": {"bar": "missed, with an error in a change of 0.41 eV, against a bar of 0.30 and 0.82 for predicting no change", "least_change_taken_as_resolved": "0.45 eV"}}}, "warnings": ["r²SCAN often makes a magnetic metal's moments too large, as it may FeSn₂'s.", "Nothing tests how far the two crystals would react in time, or whether this interface could be grown. Other faces, endings or oxygen contents can give very different values."], "substrate": {"formula": "FeSn2", "space_group": "I4/mcm", "lattice_lengths_A": [6.555, 6.555, 5.298], "face": "(110)", "cells_in_the_ending": 1, "outer_planes_before_relaxing": "Sn₂, Fe₄ at 0.8 Å, Sn₂ at 1.6 Å", "on_the_relaxed_bare_face": "each element's outermost atom lies at a depth of 0.0 Å for Sn and 1.0 Å for Fe", "space_group_note": "The group is that without the spins. The cell was relaxed in a magnetic order of lower symmetry.", "bare_work_function_eV": 4.48}, "film": {"formula": "CoB", "space_group": "Pnma", "lattice_lengths_A": [5.106, 3.041, 3.88], "face": "(001)", "cells_in_the_ending": 1, "outer_planes_before_relaxing": "CoB, CoB at 1.0 Å, CoB at 1.9 Å, CoB at 2.9 Å", "on_the_relaxed_bare_face": "each element's outermost atom lies at a depth of 0.0 Å for Co and 0.1 Å for B", "note": "The lattice lengths are the unstrained crystal's, and the bare levels the strained film's.", "bare_work_function_eV": 5.01}, "fit": "3 cells of CoB(001) on 1 of FeSn₂(110), with [100] along [001], in 49.1 Å² and 108 atoms; the film is strained by +3.8% and +1.6% in the plane and −1.6% along its normal", "values": {"work_of_separation_J_per_m2": 2.81, "shortest_distance_across_A": 2.16, "contact_potential_eV": 0.53}, "standard_errors": {}, "definitions": {"work_of_separation_J_per_m2": "The energy to part the interface into two relaxed slabs, with the film still strained.", "shortest_distance_across_A": "The shortest distance between an atom of the substrate and one of the film.", "contact_potential_eV": "The film's work function less the substrate's, on the bare faces that join."}, "search": ["the learned potential PET-MAD, with D3's dispersion, relaxed 48 placings of 6 pairs of endings, and has a work of separation of 3.05 J/m² for this one", "FeSn₂ ends, before relaxing and in one cell of its face, in Sn₂, Fe₄ at 0.8 Å, Sn₂ at 1.6 Å", "CoB ends, before relaxing and in one cell of its face, in CoB, CoB at 1.0 Å, CoB at 1.9 Å, CoB at 2.9 Å", "the potential has no spin, and was given Cr in place of Fe", "in the search, magnetic FeSn₂ kept its bulk's structure throughout"], "other_endings": ["2 more pairs of endings gave no result in DFT"], "bonding": "shortest distance across 2.16 Å (B–Fe, the film's atom first); contacts within 1.17 times their covalent radii and 0.7 Å of both atoms' shortest: B–Fe 4.1 per nm² at 2.16–2.17 Å, Co–Fe 8.1 per nm² at 2.44–2.61 Å, Co–Sn 10.2 per nm² at 2.46–2.97 Å, B–Sn 4.1 per nm² at 2.55 Å", "magnetism": ["bulk FeSn₂ is antiferromagnetic, with 2.4 µB on Fe, which came lowest from 7 collinear starts in VASP's r²SCAN before it was relaxed, by 20 meV for each magnetic atom; longer and non-collinear orders weren't tried, and the real crystal's may differ", "in our DFT code's spheres, which differ from VASP's, its magnetic atoms nearest the interface have 2.5 to 2.7 µB on Fe, against 2.7 µB on Fe at the bare face; inside the slab they have 2.4 to 2.5 µB on Fe", "FeSn₂'s cells are counted as magnetic ones, and its slab's moments needn't cancel", "with spins started as in the bulk, the joined cell has 6.4 µB, and its parts 0.0"], "moments_of_the_structures_atoms_bohr_magnetons": [0.05, 0.05, -0.04, -0.04, -0.0, 0.0, 2.57, 2.56, -2.56, -2.57, -0.0, 0.0, 0.0, 0.0, -0.0, -0.0, 0.0, 0.0, 2.46, 2.45, -2.45, -2.46, 0.0, 0.0, 0.0, -0.01, 0.02, -0.0, -0.0, 0.0, 2.68, 2.46, -2.46, -2.65, 0.0, 0.0, -0.07, 1.27, 0.62, -0.01, -0.01, 0.13, 0.12, -0.01, -0.0, 0.08, -0.16, -0.0, 0.0, -0.04, -0.14, 0.0, -0.0, -0.25, 0.13, -0.01, -0.0, 0.4, 0.94, -0.06, -0.07, 1.27, 0.63, -0.01, -0.01, 0.17, 0.1, -0.01, -0.0, 0.02, -0.2, -0.0, 0.0, 0.06, -0.06, 0.0, 0.0, -0.0, -0.08, -0.0, 0.01, -0.08, 1.09, 0.05, -0.07, 1.27, 0.63, -0.01, -0.01, 0.11, 0.1, -0.01, -0.0, 0.05, -0.22, -0.0, 0.0, -0.03, -0.22, 0.0, 0.0, 0.05, -0.03, 0.01, 0.0, -0.18, -1.01, -0.01], "structure": {"cell_A": [[5.298, 0.0, 0.0], [0.0, 9.27, 0.0], [0.0, 0.0, 38.4]], "symbols": "Sn Sn Sn Sn Sn Sn Fe Fe Fe Fe Sn Sn Sn Sn Sn Sn Sn Sn Fe Fe Fe Fe Sn Sn Sn Sn Sn Sn Sn Sn Fe Fe Fe Fe Sn Sn B Co Co B B Co Co B B Co Co B B Co Co B B Co Co B B Co Co B B Co Co B B Co Co B B Co Co B B Co Co B B Co Co B B Co Co B B Co Co B B Co Co B B Co Co B B Co Co B B Co Co B B Co Co B", "substrate_atoms": 36, "positions_from_the_learned_potential_A": [[2.65, 3.81, 7.18], [0.0, 5.46, 7.18], [0.0, 8.45, 7.18], [2.65, 0.82, 7.18], [0.0, 2.32, 8.68], [2.65, 6.95, 8.68], [1.32, 0.0, 9.5], [3.97, 0.0, 9.5], [3.97, 4.63, 9.5], [1.32, 4.63, 9.5], [2.65, 2.32, 10.33], [0.0, 6.95, 10.33], [2.65, 8.45, 11.82], [0.0, 0.82, 11.82], [0.0, 3.81, 11.82], [2.65, 5.46, 11.82], [0.0, 6.95, 13.31], [2.65, 2.32, 13.31], [1.32, 4.63, 14.14], [3.97, 4.63, 14.14], [3.97, 0.0, 14.14], [1.32, 0.0, 14.14], [2.65, 6.95, 14.96], [0.0, 2.32, 14.96], [2.65, 3.81, 16.45], [0.0, 5.46, 16.45], [0.0, 8.45, 16.45], [2.65, 0.82, 16.45], [0.0, 2.32, 17.95], [2.65, 6.95, 17.95], [1.32, 0.0, 18.77], [3.97, 0.0, 18.77], [3.97, 4.63, 18.77], [1.32, 4.63, 18.77], [2.65, 2.32, 19.6], [0.0, 6.95, 19.6], [3.88, 8.49, 31.17], [2.52, 0.76, 31.22], [4.96, 0.77, 30.45], [1.21, 8.49, 30.43], [1.53, 0.77, 29.49], [3.06, 8.49, 29.39], [0.44, 8.49, 28.49], [4.21, 0.77, 28.49], [3.87, 8.49, 27.55], [2.33, 0.77, 27.56], [4.99, 0.76, 26.6], [1.23, 8.49, 26.6], [1.56, 0.77, 25.66], [3.09, 8.5, 25.66], [0.44, 8.45, 24.66], [4.21, 0.76, 24.72], [3.87, 8.53, 23.74], [2.34, 0.76, 23.83], [4.97, 0.82, 22.85], [1.19, 8.52, 22.77], [1.56, 0.85, 21.98], [3.07, 8.74, 21.77], [0.49, 8.91, 20.9], [4.24, 0.87, 20.9], [3.88, 2.31, 31.17], [2.52, 3.85, 31.22], [4.96, 3.86, 30.45], [1.21, 2.31, 30.43], [1.53, 3.86, 29.49], [3.06, 2.31, 29.39], [0.44, 2.31, 28.49], [4.21, 3.86, 28.49], [3.87, 2.31, 27.55], [2.33, 3.86, 27.56], [4.99, 3.85, 26.6], [1.23, 2.31, 26.6], [1.56, 3.86, 25.66], [3.09, 2.32, 25.66], [0.43, 2.31, 24.73], [4.22, 3.87, 24.72], [3.87, 2.32, 23.84], [2.34, 3.87, 23.83], [4.97, 3.81, 22.85], [1.21, 2.31, 22.89], [1.56, 3.78, 21.98], [3.08, 2.32, 22.0], [0.47, 2.31, 20.94], [4.24, 3.76, 20.9], [3.88, 5.4, 31.17], [2.52, 6.94, 31.22], [4.96, 6.95, 30.45], [1.21, 5.4, 30.43], [1.53, 6.95, 29.49], [3.06, 5.4, 29.39], [0.44, 5.4, 28.49], [4.21, 6.95, 28.49], [3.87, 5.4, 27.55], [2.33, 6.95, 27.56], [4.99, 6.94, 26.6], [1.23, 5.4, 26.6], [1.56, 6.95, 25.66], [3.09, 5.41, 25.66], [0.44, 5.45, 24.66], [4.24, 6.95, 24.65], [3.87, 5.37, 23.74], [2.4, 6.95, 23.68], [4.97, 6.95, 22.64], [1.2, 5.38, 22.77], [1.57, 6.95, 21.77], [3.07, 5.16, 21.77], [0.5, 4.99, 20.9], [3.33, 6.95, 21.46]], "relaxed_positions_A": [[2.65, 3.81, 7.18], [0.0, 5.46, 7.18], [0.0, 8.45, 7.18], [2.65, 0.82, 7.18], [0.0, 2.32, 8.68], [2.65, 6.95, 8.68], [1.32, 0.0, 9.5], [3.97, 0.0, 9.5], [3.97, 4.63, 9.5], [1.32, 4.63, 9.5], [2.65, 2.32, 10.33], [0.0, 6.95, 10.33], [2.65, 8.45, 11.82], [0.0, 0.82, 11.82], [0.0, 3.81, 11.82], [2.65, 5.46, 11.82], [0.0, 6.95, 13.31], [2.65, 2.32, 13.31], [1.32, 4.63, 14.14], [3.97, 4.63, 14.14], [3.97, 0.0, 14.14], [1.32, 0.0, 14.14], [2.66, 6.95, 15.01], [0.01, 2.32, 14.94], [2.66, 3.81, 16.45], [0.01, 5.43, 16.43], [0.01, 8.48, 16.43], [2.66, 0.83, 16.45], [-0.01, 2.32, 17.98], [2.7, 6.96, 18.01], [1.36, 0.03, 18.76], [4.01, 0.06, 18.94], [4.01, 4.58, 18.95], [1.35, 4.61, 18.75], [2.6, 2.32, 19.5], [0.05, 6.96, 19.33], [3.75, 8.49, 31.2], [2.39, 0.76, 31.25], [4.83, 0.77, 30.48], [1.08, 8.49, 30.46], [1.4, 0.77, 29.52], [2.92, 8.49, 29.42], [0.31, 8.49, 28.52], [4.08, 0.77, 28.52], [3.74, 8.49, 27.58], [2.2, 0.77, 27.59], [4.86, 0.76, 26.63], [1.09, 8.49, 26.63], [1.43, 0.77, 25.69], [2.96, 8.5, 25.69], [0.31, 8.46, 24.71], [4.07, 0.77, 24.75], [3.75, 8.52, 23.78], [2.2, 0.77, 23.83], [4.86, 0.81, 22.87], [1.1, 8.51, 22.79], [1.44, 0.84, 21.95], [2.95, 8.67, 21.83], [0.32, 8.81, 20.93], [4.06, 0.83, 20.96], [3.75, 2.31, 31.2], [2.39, 3.85, 31.25], [4.83, 3.86, 30.48], [1.08, 2.31, 30.46], [1.4, 3.86, 29.52], [2.92, 2.31, 29.42], [0.31, 2.31, 28.52], [4.08, 3.86, 28.52], [3.74, 2.31, 27.58], [2.2, 3.86, 27.59], [4.86, 3.85, 26.63], [1.09, 2.31, 26.63], [1.43, 3.86, 25.69], [2.96, 2.32, 25.69], [0.3, 2.31, 24.76], [4.07, 3.86, 24.74], [3.74, 2.32, 23.83], [2.19, 3.86, 23.83], [4.86, 3.82, 22.87], [1.1, 2.32, 22.89], [1.44, 3.79, 21.95], [2.98, 2.32, 21.94], [0.31, 2.31, 20.93], [4.07, 3.8, 20.97], [3.75, 5.4, 31.2], [2.39, 6.94, 31.25], [4.83, 6.95, 30.48], [1.08, 5.4, 30.46], [1.4, 6.95, 29.52], [2.92, 5.4, 29.42], [0.31, 5.4, 28.52], [4.08, 6.95, 28.52], [3.74, 5.4, 27.58], [2.2, 6.95, 27.59], [4.86, 6.94, 26.63], [1.09, 5.4, 26.63], [1.43, 6.95, 25.69], [2.96, 5.41, 25.69], [0.31, 5.44, 24.71], [4.1, 6.95, 24.7], [3.74, 5.38, 23.77], [2.26, 6.95, 23.74], [4.89, 6.94, 22.72], [1.1, 5.39, 22.79], [1.51, 6.95, 21.8], [2.95, 5.22, 21.83], [0.33, 5.08, 20.92], [3.37, 6.95, 21.43]], "largest_force_eV_per_A": 0.073}, "run_times": ["structure search with the learned potential PET-MAD and D3 (108 atoms): 199 s on 16 vCPUs (Intel Xeon).", "r²SCAN+rVV10 relaxation of a slab in our DFT code, 6 runs (36 to 108 atoms): 61 to 3,194 s each on 16 vCPUs (AMD EPYC, Intel Xeon).", "r²SCAN+rVV10 single point of a slab in our DFT code (108 atoms): 780 s on 60 vCPUs (AMD EPYC).", "r²SCAN+rVV10 single point of a slab in our DFT code, 4 runs (36 to 72 atoms): 50 to 198 s each on 16 vCPUs (AMD EPYC, Intel Xeon).", "r²SCAN+rVV10 relaxation of a slab in our DFT code, with no result: 7,255 s on 16 vCPUs (Intel Xeon).", "r²SCAN+rVV10 single point of a slab in our DFT code, with no result: 6,387 s on 60 vCPUs (AMD EPYC)."]}